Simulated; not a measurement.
{"formula": "Rb3Sc(OH)6", "space_group": "R-3c", "property": "dielectric response", "method": {"name": "r²SCAN perturbation theory, at 0 K", "program": "dft", "known_error": "In our tests against measurements, in r²SCAN, electronic permittivities under 5, in transition metals' compounds, were typically 10% off (4 crystals), but no tested crystal was molecular or hydrogen-bonded."}, "notes": ["Harmonic stretches of bonds to H lie several per cent above the real ones.", "The indices and the reflectance, at normal incidence, hold well below the gap and above the vibrations, and the polarisability is by Clausius and Mossotti's relation. A single permittivity is a mean over directions, and the single index and the reflectance follow from the mean electronic permittivity. The principal indices are listed lowest first, and the birefringence is their spread.", "Tensors have x along a and y in the plane of a and b, and a Born tensor is that of the atom at its site's listed position, with a row for each direction of the field.", "The listed frequencies are harmonic, at Γ and transverse, with each degenerate set given once, and a negative one is imaginary. Stability away from Γ wasn't calculated.", "The remaining notes are on the crystal's structure and ground state.", "The gap in r²SCAN is typically 20 to 30% too narrow, by our tests."], "values": {"static_permittivity": null, "electronic_permittivity": 2.5, "ionic_permittivity": null, "refractive_index": 1.58, "principal_refractive_indices": [1.574, 1.574, 1.597], "birefringence": 0.022, "reflectance_below_the_gap": 0.051, "electronic_polarisability_Å3_per_formula_unit": 17.0, "static_permittivity_tensor": null, "electronic_permittivity_tensor": [[2.48, 0, 0], [0, 2.48, 0], [0, 0, 2.55]], "born_charges_e": [{"site": "Rb", "mean": 1.22, "tensor": [[1.21, 0, 0], [0, 1.31, 0.18], [0, 0.17, 1.13]]}, {"site": "Sc", "mean": 3.35, "tensor": [[3.21, -0.01, 0], [0.01, 3.21, 0], [0, 0, 3.65]]}, {"site": "O", "mean": -1.43, "tensor": [[-1.22, 0.19, -0.29], [0.19, -1.65, 0.29], [-0.34, 0.37, -1.43]]}, {"site": "H", "mean": 0.27, "tensor": [[0.22, -0.01, 0.19], [0, 0.32, -0.01], [0.2, -0.02, 0.26]]}], "infrared_active_frequencies_cm-1": [-82, 46, 77, 85, 110, 115, 119, 171, 182, 193, 240, 266, 333, 336, 383, 386, 400, 461, 534, 590, 742, 3799, 3803, 3805], "permittivity_that_each_adds": null, "other_optical_frequencies_cm-1": [33, 49, 65, 69, 74, 81, 90, 107, 117, 123, 134, 135, 148, 201, 227, 264, 285, 286, 334, 341, 360, 408, 414, 455, 456, 481, 576, 585, 693, 713, 718, 723, 737, 3799, 3802, 3802, 3804, 3805], "highest_polar_longitudinal_frequency_cm-1": 3808}, "structure": {"cell": {"a": 11.376, "c": 11.408}, "sites": [["Rb", "18e", 0.3792, 0, 0.25], ["Sc", "6b", 0, 0, 0], ["O", "36f", 0.0162, 0.1603, 0.3913], ["H", "36f", 0.0563, 0.158, 0.3177]], "relaxed_in": "r²SCAN", "starting_structure": "a calculated one from the Materials Project"}, "ground_state": {"method": "r²SCAN", "program": "dft", "energy_above_hull_meV_per_atom": 10, "magnetic_order": "none"}, "notes_on_the_results": {"notes": ["The static permittivity is too unsure to count as a result. A vibration at Γ is imaginary, at 82i cm⁻¹, so in r²SCAN the crystal would distort, unless zero-point motion or heat holds it. The ions' response holds only at a minimum. Moving the atoms along the vibration at 82i cm⁻¹ would lower the space group to R3c. From the electrons and the real vibrations alone, the static permittivity would be 18.7 in the plane of a and b and 8.94 along c, with a mean of 15.4. That leaves out a polar vibration that came out imaginary or at zero, so a real crystal's value may be far higher for a field along that vibration's dipole.", "The lowest optical vibration's kinetic energy is 53% O, 21% Rb and 19% H, and the highest one's 94% H.", "The structure's symmetry forbids piezoelectricity."]}, "run_times": {"this_property": ["r²SCAN DFPT Γ-point phonons, permittivity and Born charges with their ground state (32 atoms, 3×3×3 k-mesh, further k-points of its own for the field's response): 33 s on 16 vCPUs (AMD EPYC)."]}}